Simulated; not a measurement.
{"formula": "Mg3CrHf2N6", "space_group": "C2/m", "property": "electric field gradients and quadrupole couplings", "method": {"name": "r²SCAN", "program": "dft", "known_error": "In our tests on 74 crystals, none a known magnet or with a U, 83 quadrupole couplings lay typically 10% from the measured ones, but small ones can be far off, and in four salts with nearly degenerate d orbitals Fe's Mössbauer splittings were mostly 1.6 to 3 times too large."}, "notes": ["The gradients are for atoms at rest. Vzz is the tensor's principal value of largest size. A coupling is the size of eQVzz/h, for the isotope's tabulated quadrupole moment Q (Stone, IAEA, INDC(NDS)-0833, 2021). A site's number counts its element's sites in the structure's order.", "Spin–orbit coupling is left out, which can move the gradients at and beside Hf. In our tests it moved some heavy elements' by next to nothing, and Bi's in Bi₂Se₃ by over half.", "The gradients are those of the magnetic state, whose order, uneven filling of the orbitals or slight distortion can give a site a gradient or an asymmetry that the structure's symmetry forbids. Where it makes a site's atoms differ, the largest is given. An NQR line leaves out the hyperfine field of that order, which would split it.", "The remaining notes are on the crystal's structure and ground state.", "r²SCAN can give a metal moments that are too large, or that the real one lacks, and can choose the wrong order."], "caution": "Some of these results are doubtful; see the notes after them.", "values": {"sites": {"Mg1": {"Vzz_1e21_V_per_m2": -1.24, "asymmetry": 0.07, "isotope": "25Mg", "quadrupole_coupling_size_MHz": 5.98, "highest_NQR_line_MHz": 1.79}, "Mg2": {"Vzz_1e21_V_per_m2": 0.48, "asymmetry": 0.06, "isotope": "25Mg", "quadrupole_coupling_size_MHz": 2.29, "highest_NQR_line_MHz": 0.686}, "Cr": {"Vzz_1e21_V_per_m2": 2.8, "asymmetry": 0.66, "isotope": "53Cr", "quadrupole_coupling_size_MHz": 10.2, "highest_NQR_line_MHz": 5.44}, "Hf": {"Vzz_1e21_V_per_m2": -3.77, "asymmetry": 0.66, "isotope": "177Hf", "quadrupole_coupling_size_MHz": 307, "highest_NQR_line_MHz": 62.8}, "N1": {"Vzz_1e21_V_per_m2": 2.75, "asymmetry": 0.04, "Vzz_axis": "along its bonds to Cr and Mg", "isotope": "14N", "quadrupole_coupling_size_MHz": 1.36, "highest_NQR_line_MHz": 1.03}, "N2": {"Vzz_1e21_V_per_m2": 0.7, "asymmetry": 0.03, "Vzz_axis": "at 27° to its shortest bond (to Mg)", "isotope": "14N", "quadrupole_coupling_size_MHz": 0.347, "highest_NQR_line_MHz": 0.263}, "N3": {"Vzz_1e21_V_per_m2": -2.0, "asymmetry": 0.36, "Vzz_axis": "along a (towards a neighbouring Mg)", "isotope": "14N", "quadrupole_coupling_size_MHz": 0.99, "highest_NQR_line_MHz": 0.832}}}, "structure": {"cell": {"a": 13.533, "b": 3.12, "c": 6.197, "beta": 103.72}, "sites": [["Mg", "2a", 0, 0, 0], ["Mg", "4i", 0.3376, 0, 0.6679], ["Cr", "2c", 0, 0, 0.5], ["Hf", "4i", 0.3369, 0, 0.1768], ["N", "4i", 0.1595, 0, 0.5822], ["N", "4i", 0.1676, 0, 0.0769], ["N", "4i", 0.4987, 0, 0.2715]], "relaxed_in": "r²SCAN", "starting_structure": "a calculated one from the Alexandria database"}, "ground_state": {"method": "r²SCAN", "program": "dft", "energy_above_hull_meV_per_atom": 62, "magnetic_order": "ferromagnetic", "kind_of_order_is_decided_in_this_method": false}, "notes_on_the_results": {"notes": ["By Löwdin's projections, N1's p orbital along the axis of Vzz holds 1.44 electrons, and the two across it 1.54 each on average; N2's p orbital along the axis of Vzz holds 1.50 electrons, and the two across it 1.54 each on average; N3's p orbital along the axis of Vzz holds 1.54 electrons, and the two across it 1.48 each on average. These counts move charge from anions to cations, so they compare only between sites with like neighbours, and to about 0.03 electron. In our tests an imbalance of under 0.2 electron followed the gradient poorly.", "At Mg1, Mg2, Cr and Hf, a coarser mesh of k-points may change the gradient by up to a quarter, or by 0.04 × 10²¹ V/m² where it is small.", "The remaining notes are on the crystal's structure and ground state.", "The magnetic order is undecided, since the lowest states are too close to rank with confidence.", "The ground state's Fermi level lies about 0.4 eV below a gap of about 0.9 eV, with 1 hole between them for every 12 atoms.", "Without a U, r²SCAN may turn an insulating nitride with moments into a metal: in our tests HSE06 opened a gap of over 0.3 eV in 12 of 40 such metals."]}, "run_times": {"this_property": ["r²SCAN single point with electric field gradients, 2 runs (12 atoms, spin-polarised): 44 s (756 k-points) and 93 s (1,440 k-points) on 16 vCPUs.", "r²SCAN single point (12 atoms, 960 k-points, spin-polarised): 66 s on 16 vCPUs (Intel Xeon).", "Together these used 54 vCPU-minutes."]}}